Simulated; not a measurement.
{"formula": "Y3GaSe6", "space_group": "Cmc2_1", "property": "band gap", "method": {"name": "HSE06, without phonons or spin–orbit coupling, but for the values that name the coupling", "program": "dft", "known_error": "In our tests on 150 semiconductors to which it gave 1 to 4 eV, HSE06 missed the measured gap by 0.3 eV on average, and was up to about 1 eV too narrow in ionic ones."}, "notes": ["HSE06's band edges were sought on its k-mesh, at points where the ground state's bands lie at or near their edges, and where its own levels pointed to a narrower gap. So a place that symmetry doesn't fix is usually taken from those bands, and is only rough.", "In our tests on 16 gaps under 4 eV, HSE06 with the coupling was 0.2 eV narrower than measured on average, and it can be 1 eV narrower in an ionic crystal.", "Coordinates of k are in the reciprocal axes of the conventional cell."], "values": {"band_gap_eV": 2.39, "gap_type": "indirect", "valence_top_at": "zone-boundary point k = (0, 1, 0)", "conduction_bottom_at": "near k = (0, 0, 0.36)", "least_direct_gap_eV": 2.42, "least_direct_gap_at": "zone-boundary point k = (0, 1, 0)", "band_gap_with_spin_orbit_eV": 2.33}, "structure": {"cell": {"a": 11.151, "b": 13.799, "c": 6.703}, "sites": [["Y", "4a", 0, 0.0963, 0], ["Y", "8b", 0.1834, 0.4019, 0.1003], ["Ga", "4a", 0, 0.2974, 0.6357], ["Se", "4a", 0, 0.2811, 0.281], ["Se", "4a", 0, 0.4597, 0.7826], ["Se", "8b", 0.1632, 0.0351, 0.2984], ["Se", "8b", 0.1677, 0.2321, 0.8171]], "relaxed_in": "r²SCAN+rVV10", "starting_structure": "a calculated one from the Alexandria database"}, "ground_state": {"method": "r²SCAN+rVV10", "program": "dft", "energy_above_hull_meV_per_atom": 10, "band_gap_eV": 1.88, "magnetic_order": "none"}, "notes_on_the_results": {"notes": ["The gap with spin–orbit coupling is HSE06's, less the 0.06 eV that the coupling takes from the gap in r²SCAN on this structure."]}, "run_times": {"this_property": ["HSE06 single point with band energies (20 atoms, 16 k-points, bands at 3 k-points): 46 s on 16 vCPUs (AMD EPYC).", "r²SCAN single point (20 atoms, 16 k-points): 12 s on 4 vCPUs (AMD EPYC).", "r²SCAN single point (20 atoms, 90 k-points): 16 s on 16 vCPUs (AMD EPYC).", "r²SCAN single point with band energies, 2 runs (20 atoms, 16 k-points): 13 s (bands at 24 k-points) and 31 s (bands at 47 k-points) on 16 vCPUs.", "r²SCAN+SOC single point with band energies (20 atoms, 16 k-points, with a search for the band edges over many further k-points): 2.0 min on 16 vCPUs (AMD EPYC).", "Together these used 62 vCPU-minutes.", "Of these, the runs added for a study of the band edges with spin–orbit coupling (methods run: r²SCAN, r²SCAN+SOC) used 50 vCPU-minutes.", "A calculation may also rest on runs that weren't added for it."]}}